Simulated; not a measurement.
{"formula": "BaSrMgNbO6", "space_group": "F-43m", "property": "Bader charges", "method": {"name": "r²SCAN, with Bader's analysis of the density", "program": "our DFT code", "known_error": "In our tests on over 100 crystals, our DFT code's and VASP's mean charges of an element differed by 0.01 e in the median, and by about 0.3 e at most, in perchlorates, where our DFT code's match a calculation with all the electrons."}, "notes": ["A Bader charge is not an oxidation state: in a salt it's usually smaller, and in an alloy it also counts how the atoms share the space.", "Our own script averages the atoms' charges, and gives any maximum of the density on a bond between two like atoms of a non-metal or metalloid to those atoms.", "Electrons between the atoms, as in an electride, count as an atom's unless the density has a maximum there.", "The remaining notes are on the crystal's structure and ground state.", "r²SCAN can give a metal moments that are too large, or that the real one lacks, and can choose the wrong order."], "caution": "The crystal's structure or ground state is in some doubt; see the notes after the results.", "structure": {"cell": {"a": 8.106}, "sites": [["Ba", "4a", 0, 0, 0], ["Sr", "4b", 0.5, 0.5, 0.5], ["Mg", "4c", 0.25, 0.25, 0.25], ["Nb", "4d", 0.75, 0.75, 0.75], ["O", "24g", 0.5054, 0.25, 0.25]], "relaxed_in": "r²SCAN", "starting_structure": "a calculated one from the Alexandria database"}, "values": {"mean_charges_e": {"Ba": 1.58, "Sr": 1.65, "Mg": 1.76, "Nb": 2.84, "O": -1.3}, "mean_basin_volumes_Å3": {"Ba": 21.1, "Sr": 16.9, "Mg": 4.5, "Nb": 8.6, "O": 13.7}}, "ground_state": {"method": "r²SCAN", "program": "our DFT code", "energy_above_hull_meV_per_atom": 94, "magnetic_order": "ferromagnetic"}, "notes_on_the_results": {"notes": ["The remaining notes are on the crystal's structure and ground state.", "The crystal's carriers and moments are those of holes in its anions' p bands. A functional without exact exchange spreads such holes too far, and so can a hybrid on the same symmetric structure. A real crystal would probably trap them, on single anions or in bonds between two, and not be a magnetic metal."]}, "run_times": {"this_property": ["Our DFT code, r²SCAN single point with Bader charges (10 atoms, 9×9×9 k-mesh, spin-polarised): 59 s on 4 vCPUs (Intel Xeon)."]}}